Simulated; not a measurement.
{"fragment": "CH3NH", "formula": "CH4N", "face": "hexagonal MoSi₂(10-11)", "about": "Part of a network of reactions for the thermal atomic layer deposition of MoSi2 on itself. The slab was cut from the crystal at rev-vdW-DF2's lattice (a = 4.612, c = 6.600 Å), and is 6.8 Å thick, with its lowest 45% of atoms held and Si outermost. In rev-vdW-DF2 it had the lowest surface energy, by only 0.7%, of 24 endings of 6 low-index faces that aren't polar, each in its smallest cell, at chemical potentials midway between those of the film's equilibria with its two neighbouring solids. In rev-vdW-DF2's tests of this slab with Cl, CO and an adatom, a finer k-mesh than the energies' moved an energy of adsorption by up to 0.02 eV (1.5%), a wider cell (where the site was the same) by 0.02 eV (1.3%), and more held layers by 0.03 eV (2.0%), where the percentages are of those energies' mean size. The solid MoSi2 of a cycle's reactions is the usual form, against which this one's static energy is +0.028 eV an atom in rev-vdW-DF2. The film is taken to be this form of the crystal, though it may grow in another, or be amorphous.", "method": "Plane-wave PAW DFT. rev-vdW-DF2 made the structures and vibrations, from starts that learned potentials proposed, and r²SCAN+rVV10, optB88-vdW and RPBE are single points on those structures. optB88-vdW is close kin to rev-vdW-DF2, so their agreement shows little, and RPBE has no dispersion, so it binds large fragments too weakly. A star marks what is adsorbed. Each fragment is alone in its cell on a clean face, where a film that grows is crowded and rough. Energies are electronic, with no zero-point energy unless they say so. The slab is Mo18Si42, with its lowest 27 atoms held, in a cell of 1.07 nm² by 22.5 Å, with a dipole correction. Its k-mesh is 2×2 shifted for structures and 3×3 for energies, which are extrapolated from a Gaussian smearing of 0.2 eV. Each energy had a search for lower electronic states. rev-vdW-DF2's also tested for a magnet, and the other methods have spin only where it found one. Free molecules and solids were relaxed in rev-vdW-DF2 too, in cells and meshes of their own, and each method has one cutoff for them and the slab. Atoms count as bonded within 1.22 times the sum of their covalent radii plus 0.1 Å, and hollows of different stacking aren't told apart. Wavenumbers are with the slab held still, so by the reduced mass the stretch of a bond to one of its atoms is too low, by up to about half where that atom is much the lighter.", "search": "The learned potential PET-MAD relaxed 40 starts, which were made by docking it at random sites. It then tried 16 changes to the lowest. Another learned potential relaxed 96 more starts. DFT relaxed 3 of the proposed structures.", "known_errors": ["Against 9 binding energies of H, O and small molecules on Ru, Rh and Ir, derived from measurements, the mean absolute error was 0.33 eV (29% of the mean size) in rev-vdW-DF2, 0.49 (43%) in r²SCAN+rVV10, 0.33 (29%) in optB88-vdW and 0.29 (25%) in RPBE. In rev-vdW-DF2, all of them were too strong. RPBE's error is mostly that of NH₃ and two alkanes, which it binds too weakly or not at all. In rev-vdW-DF2, 7 differences between them of over 0.2 eV (0.61 on average) were 25% off, and 100% had the right sign. So rev-vdW-DF2 missed our pass mark (0.2 eV and 25%, with differences under 50% off and 85% right in sign). Trends between faces are barely tested. No measured case had a halogen, a precursor or a large ligand, or was on Mo or a compound.", "A random 75 early fragments were searched again, about three times as hard and from another seed. In rev-vdW-DF2 that found a state over 0.1 eV lower (3% of a mean formation energy) in 6 of them, by at most 0.8 eV. The larger ones among them had had about 50 to 65 starts on PET-MAD, where later ones have 112."], "formation_energy_eV": {"reaction": "CH4(g) + NH3(g) → CH3NH* + 1.5 H2(g)", "rev-vdW-DF2": -0.35, "r²SCAN+rVV10": -0.38, "optB88-vdW": -0.4, "RPBE": 0.51, "range": "0.91 eV, 222% of their mean size (0.05 eV without RPBE)", "signs": "differ, but only by RPBE's"}, "in_rev-vdW-DF2": {"bonded": "N to 1 Mo and 1 Si", "bonds_to_the_slab_Å": {"N5–Si(s)": [1.84], "N5–Mo(s)": [2.31]}, "own_bonds_Å": {"C1–H2": 1.1, "C1–H3": 1.1, "C1–H4": 1.1, "C1–N5": 1.48, "N5–H6": 1.03}, "bader_charge_e": -0.68, "bader_charges_e": {"C1": 0.3, "H2": 0.01, "H3": 0.02, "H4": 0.03, "N5": -1.4, "H6": 0.36}, "work_function_eV": {"clean": 5.07, "with_it": 4.5}, "d_band_centre_of_the_bonded_atoms_when_clean_eV": -0.1, "largest_move_of_a_slab_atom_Å": 0.51, "wavenumbers_cm-1": "113 176 216 282 360 494 854 1002 1047 1110 1324 1397 1436 1440 2922 2996 3033 3248", "poses_and_their_eV_above_it_on_the_structures_mesh": [["N to 1 Mo and 1 Si", 0.0], ["N to 1 Mo and 1 Si", 0.1], ["N to 2 Si", 0.26]], "structure_Å": "C1 0.00 0.00 2.03; H2 -0.48 -0.59 2.83; H3 1.05 0.20 2.30; H4 -0.52 0.96 1.94; N5 -0.04 -0.72 0.74; H6 0.53 -1.57 0.82; Mo(s) 0.86 0.22 -1.17; Si(s) -1.68 -1.25 0.09"}, "run_times": ["a search for a fragment's poses with the learned potential PET-MAD (66 atoms): 175 s on 16 vCPUs (Intel Xeon).", "relaxations with a learned potential, and not DFT (66 atoms): 16 s on one shared H100.", "rev-vdW-DF2 relaxation of a slab, 4 runs (60 to 66 atoms): 35 to 195 s each on 16 vCPUs (AMD EPYC, Intel Xeon).", "rev-vdW-DF2 single point on a slab, with a search for lower electronic states, 3 runs (60 to 66 atoms): 17 to 202 s each on 16 vCPUs (AMD EPYC).", "r²SCAN+rVV10 single point on a slab, with a search for lower electronic states, 2 runs (60 to 66 atoms): 61 to 82 s each on 16 vCPUs (AMD EPYC).", "optB88-vdW single point on a slab, with a search for lower electronic states, 2 runs (60 to 66 atoms): 33 to 101 s each on 16 vCPUs (AMD EPYC, Intel Xeon).", "RPBE single point on a slab, with a search for lower electronic states, 2 runs (60 to 66 atoms): 34 to 39 s each on 16 vCPUs (Intel Xeon).", "rev-vdW-DF2 force constants of an adsorbate by finite differences in the DFT code (66 atoms): 326 s on 16 vCPUs (AMD EPYC)."]}